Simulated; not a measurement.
{"formula": "AgGa4", "space_group": "Cmcm", "property": "relaxed structure and formation energy", "method": {"name": "r²SCAN", "program": "dft", "known_error": "On alloys and other crystals with few anions or none in our tests, it missed measured formation enthalpies by 0.05 eV per atom and volumes by 1.5% on average. Its competing phases and elements may have used any of our builds. Put on one zero, their energies agreed within 0.13 meV per atom in nine of ten, but about one magnetic run in fifty ended in another state."}, "notes": ["A learned potential took the relaxation's first steps, and DFT finished it. No distortion of lower symmetry was looked for, except any that an order of spins or orbitals brings, so the crystal may be unstable against one.", "The hull is built from a list of measured and predicted phases of these elements, in the same method. Most of those were relaxed by a learned potential and then loosely by DFT, which in a few left the potential's cell as it was.", "In our tests the cohesive energies of 22 transition metals missed by 0.4 eV per atom on average, and a compound carries its elements' errors in proportion.", "The states at the Fermi level are averaged over about 0.1 eV.", "A label such as Ga1 counts that element's sites, in the structure's order.", "The formation energy is relative to fcc Ag and α-Ga."], "structure": {"cell": {"a": 6.225, "b": 13.952, "c": 4.306}, "sites": [["Ag", "4c", 0, 0.0652, 0.25], ["Ga", "8g", 0.2029, 0.7036, 0.25], ["Ga", "8g", 0.2064, 0.4133, 0.25]], "relaxed_in": "r²SCAN", "before_relaxation": {"source": "a calculated one from the Alexandria database", "space_group": "Cmcm", "cell": {"a": 6.131, "b": 14.381, "c": 4.449}, "sites": [["Ag", "4c", 0, 0.063, 0.25], ["Ga", "8g", 0.2109, 0.7042, 0.25], ["Ga", "8g", 0.212, 0.4103, 0.25]]}}, "values": {"formation_energy_eV_per_atom": 0.062, "energy_above_hull_meV_per_atom": 65, "cohesive_energy_eV_per_atom": 2.78, "band_gap_eV": 0.0, "states_at_fermi_level_per_eV_per_atom": 0.29, "unenhanced_sommerfeld_coefficient_mJ_per_K2_per_mol_of_atoms": 0.68, "density_g_per_cm3": 6.87, "volume_Å3_per_atom": 18.7, "magnetic_order": "none", "dimensions_of_bonding": 3, "is_polar": false, "nearest_neighbours_Å": {"Ga–Ga": 2.53, "Ag–Ga": 2.67}, "neighbours": {"Ag": "8 Ga (2 at 2.67, 2 at 2.80 and 4 at 2.84 Å) and 2 Ag at 2.82 Å", "Ga1": "6 Ga at 2.53 to 2.98 Å and 1 Ag at 2.67 Å", "Ga2": "6 Ga at 2.57 to 3.24 Å and 3 Ag (1 at 2.80 and 2 at 2.84 Å)"}, "lowest_mixture_of_other_formulas": [{"formula": "Ga", "share_of_atoms": 0.733}, {"formula": "Ag3Ga", "space_group": "R3", "share_of_atoms": 0.267, "formation_energy_eV_per_atom": -0.014, "structure_is_by_analogy": true}], "energy_above_that_mixture_meV_per_atom": 65}, "notes_on_the_results": {"notes": ["Another structure of this formula, one from Alexandria in space group Imma, lies 33 meV per atom above the crystal.", "No moments survive from a start with parallel spins."]}, "run_times": {"relaxation_and_ground_state": ["The learned potential PET-MAD, first guess at the structure, which DFT may not use (10 atoms): 16 s on 4 vCPUs (AMD EPYC).", "r²SCAN single point, 4 runs (10 atoms): from 6 s (200 k-points, light settings) to 28 s (448 k-points) on 4 vCPUs, summing to 60 s.", "r²SCAN relaxation, 2 runs (10 atoms): 6 s (192 k-points, 6 steps) and 12 s (448 k-points, 4 steps) on 16 vCPUs.", "r²SCAN single point with band energies (10 atoms, 240 k-points, bands at 226 k-points): 12 s on 16 vCPUs (Intel Xeon).", "Together these used 13 vCPU-minutes."]}}